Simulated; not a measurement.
{"formula": "VMoRh2", "space_group": "P4/mmm", "property": "relaxed structure and formation energy", "method": {"name": "r²SCAN", "program": "dft", "known_error": "On alloys and other crystals with few anions or none in our tests, it missed measured formation enthalpies by 0.05 eV per atom and volumes by 1.5% on average. Its competing phases and elements may have used any of our builds. Put on one zero, their energies agreed within 0.13 meV per atom in nine of ten, but about one magnetic run in fifty ended in another state."}, "notes": ["A learned potential took the relaxation's first steps, and DFT finished it. No distortion of lower symmetry was looked for, except any that an order of spins or orbitals brings, so the crystal may be unstable against one.", "The hull is built from a list of measured and predicted phases of these elements, in the same method. Most of those were relaxed by a learned potential and then loosely by DFT, which in a few left the potential's cell as it was.", "In our tests the cohesive energies of 22 transition metals missed by 0.4 eV per atom on average, and a compound carries its elements' errors in proportion.", "The states at the Fermi level are averaged over about 0.1 eV.", "The formation energy is relative to bcc V, bcc Mo and fcc Rh.", "Our list of phases has no other structure of this formula, so none was compared."], "values": {"formation_energy_eV_per_atom": -0.279, "energy_above_hull_meV_per_atom": 43, "cohesive_energy_eV_per_atom": 5.58, "band_gap_eV": 0.0, "states_at_fermi_level_per_eV_per_atom": 0.84, "unenhanced_sommerfeld_coefficient_mJ_per_K2_per_mol_of_atoms": 1.98, "density_g_per_cm3": 10.5, "volume_Å3_per_atom": 13.95, "magnetic_order": "none", "dimensions_of_bonding": 3, "is_polar": false, "nearest_neighbours_Å": {"Mo–Rh": 2.7, "V–Rh": 2.7}, "neighbours": {"V": "8 Rh at 2.70 Å and 4 Mo at 2.71 Å [cuboctahedron]", "Mo": "8 Rh at 2.70 Å and 4 V at 2.71 Å [cuboctahedron]", "Rh": "4 V at 2.70 Å, 4 Mo at 2.70 Å and 4 Rh at 2.71 Å [cuboctahedron]"}, "shortest_distances_of_other_pairs_Å": {"V–V": 3.8, "Mo–Mo": 3.8}, "lowest_mixture_of_other_formulas": [{"formula": "VRh3", "space_group": "P6_3/mmc", "share_of_atoms": 0.545, "formation_energy_eV_per_atom": -0.424, "structure_is_from": "the Materials Project"}, {"formula": "VMo11", "space_group": "Immm", "share_of_atoms": 0.273, "formation_energy_eV_per_atom": -0.041, "structure_is_by_analogy": true}, {"formula": "VRh", "space_group": "Cmmm", "share_of_atoms": 0.182, "formation_energy_eV_per_atom": -0.442, "structure_is_from": "the Materials Project"}], "energy_above_that_mixture_meV_per_atom": 43}, "structure": {"cell": {"a": 3.834, "c": 3.796}, "sites": [["V", "1a", 0, 0, 0], ["Mo", "1c", 0.5, 0.5, 0], ["Rh", "2e", 0, 0.5, 0.5]], "relaxed_in": "r²SCAN", "before_relaxation": {"source": "a calculated one from the Alexandria database", "space_group": "P4/mmm", "cell": {"a": 3.872, "c": 3.816}, "sites": [["V", "1a", 0, 0, 0], ["Mo", "1c", 0.5, 0.5, 0], ["Rh", "2e", 0, 0.5, 0.5]]}}, "notes_on_the_results": {"notes": ["The VRh₃ in the mixture lies 9 meV per atom below a measured form, which is in space group Pm-3m (COD 1523066).", "No lower state came from starting with parallel or opposed spins."]}, "run_times": {"relaxation_and_ground_state": ["The learned potential PET-OMat, first guess at the structure, which DFT may not use (4 atoms): 9 s on 4 vCPUs (Intel Xeon).", "r²SCAN single point, 16 runs: from 5 s (4 atoms, 588 k-points, light settings) to 25 s (8 atoms, 320 k-points, spin-polarised, light settings) on 4 vCPUs, summing to 2.9 min.", "r²SCAN relaxation (4 atoms, 640 k-points, 5 steps): 12 s on 4 vCPUs (Intel Xeon).", "r²SCAN relaxation (4 atoms, 3,718 k-points, 6 steps): 11 s on 16 vCPUs (AMD EPYC).", "r²SCAN single point with band energies (4 atoms, 768 k-points, bands at 322 k-points): 11 s on 4 vCPUs (AMD EPYC).", "Together these used 16 vCPU-minutes."]}}